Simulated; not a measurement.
{"formula": "Ba2SrY2Cu2PtO10", "space_group": "C2/m", "property": "relaxed structure and formation energy", "method": {"name": "r²SCAN+U (U = 3 eV on Cu)", "program": "dft", "known_error": "On oxides, oxysalts and halides of mono- and divalent Cu in our tests, each left out of the fit of its elements' energies, it missed measured formation enthalpies by 0.02 eV per atom on average. Its competing phases and elements may have used one too. Put on one zero, their energies agreed within 0.13 meV per atom in nine of ten, but about one magnetic run in fifty ended in another state."}, "notes": ["A learned potential took the relaxation's first steps, and DFT finished it. No distortion of lower symmetry was looked for, except any that an order of spins or orbitals brings, so the crystal may be unstable against one.", "The values with spin–orbit coupling rest on a further run, with no atom moved and the spins started along c. All the others leave it out.", "The hull is built from a list of measured and predicted phases of these elements, in the same method. Most of those were relaxed by a learned potential and then loosely by DFT, which in a few left the potential's cell as it was.", "The energies of the metals with a U, and of O₂, F₂ and Cl₂, each have a shift that is fitted to measured formation enthalpies.", "A label such as O1 counts that element's sites, in the structure's order.", "Our list of phases has no other structure of this formula, so none was compared.", "The relaxed crystal is itself among the listed phases, one from the Materials Project.", "In our tests on ten oxides and oxychlorides of divalent Cu, the gap in r²SCAN with a U missed measured ones by 0.4 eV on average, and was from 1.0 too narrow to 0.4 too wide.", "r²SCAN+U can choose the wrong magnetic order, or give one to a crystal that really has none.", "Where Cu is beyond divalent, the gap and the moments can be false: r²SCAN with a U gave both to LaCuO₃, whose films are paramagnetic metals (Wang et al., arXiv:2504.07369, 2025)."], "caution": "Some of these results are doubtful; see the notes after them.", "structure": {"cell": {"a": 12.445, "b": 5.74, "c": 7.333, "beta": 105.52}, "sites": [["Ba", "4i", 0.1499, 0, 0.5276], ["Sr", "2a", 0, 0, 0], ["Y", "4i", 0.3097, 0, 0.1254], ["Cu", "4i", 0.4138, 0, 0.8027], ["Pt", "2d", 0, 0.5, 0.5], ["O", "4i", 0.3335, 0, 0.4531], ["O", "8j", 0.0191, 0.2751, 0.7211], ["O", "8j", 0.1756, 0.2634, 0.1203]], "relaxed_in": "r²SCAN+U (U = 3 eV on Cu)", "before_relaxation": {"source": "a calculated one from the Materials Project", "space_group": "C2/m", "cell": {"a": 12.548, "b": 5.785, "c": 7.47, "beta": 105.43}, "sites": [["Ba", "4i", 0.1498, 0, 0.5278], ["Sr", "2a", 0, 0, 0], ["Y", "4i", 0.3107, 0, 0.1254], ["Cu", "4i", 0.4146, 0, 0.8054], ["Pt", "2d", 0, 0.5, 0.5], ["O", "4i", 0.3324, 0, 0.4494], ["O", "8j", 0.0187, 0.2742, 0.7201], ["O", "8j", 0.1752, 0.263, 0.1178]]}}, "values": {"formation_energy_eV_per_atom": -2.508, "energy_above_hull_meV_per_atom": 0, "band_gap_eV": 1.9, "gap_is_direct": false, "least_direct_gap_eV": 2.0, "density_g_per_cm3": 6.73, "volume_Å3_per_atom": 14.02, "magnetic_order": "antiferromagnetic", "kind_of_order_is_decided_in_this_method": true, "net_moment_μB_per_formula_unit": 0.0, "formation_energy_with_spin_orbit_eV_per_atom": -2.513, "band_gap_with_spin_orbit_eV": 1.81, "dimensions_of_bonding": 3, "is_polar": false, "nearest_neighbours_Å": {"Cu–O": 1.93, "Pt–O": 2.01, "Y–O": 2.24, "Ba–O": 2.49, "Sr–O": 2.61}, "neighbours": {"Ba": "9 O (1 at 2.49 and 8 at 2.86 to 3.20 Å) [2 more O at 3.44 Å]", "Sr": "8 O (4 at 2.61 and 4 at 2.64 Å) [SrO₈ cube]", "Y": "7 O at 2.24 to 2.49 Å", "Cu": "5 O (2 at 1.93, 2 at 2.04 and 1 at 2.49 Å) [distorted CuO₅ square pyramid]", "Pt": "6 O (2 at 2.01 and 4 at 2.04 Å) [PtO₆ octahedron, angles 79 to 101°]", "O1": "1 Pt at 2.01 Å, 1 Y at 2.34 Å, 3 Ba (1 at 2.49 and 2 at 2.88 Å) and 1 Cu at 2.49 Å", "O2": "1 Pt at 2.04 Å, 1 Cu at 2.04 Å (Pt–O–Cu 83°), 1 Y at 2.49 Å, 1 Sr at 2.64 Å and 2 Ba at 2.86 and 2.90 Å", "O3": "1 Cu at 1.93 Å, 2 Y at 2.24 and 2.30 Å, 1 Sr at 2.61 Å and 1 Ba at 3.20 Å"}, "shortest_distances_of_other_pairs_Å": {"Cu–Pt": 2.71, "Y–Cu": 2.99, "Cu–Cu": 3.11, "Y–Pt": 3.11, "Sr–Cu": 3.26, "Ba–Cu": 3.36, "Ba–Pt": 3.4, "Y–Y": 3.52, "Ba–Ba": 3.64, "Sr–Y": 3.72, "Ba–Y": 3.78, "Ba–Sr": 3.82}, "lowest_mixture_of_other_formulas": [{"formula": "Ba3Y2Cu2PtO10", "space_group": "C2/m", "share_of_atoms": 0.667, "formation_energy_eV_per_atom": -2.492, "structure_is_from": "the Materials Project"}, {"formula": "Sr3CuPtO6", "space_group": "C2/c", "share_of_atoms": 0.204, "formation_energy_eV_per_atom": -2.175, "structure_is_from": "the Materials Project"}, {"formula": "Y2O3", "space_group": "Ia-3", "share_of_atoms": 0.093, "formation_energy_eV_per_atom": -3.96, "structure_is_from": "the Materials Project"}, {"formula": "CuO", "space_group": "C2/c", "share_of_atoms": 0.037, "formation_energy_eV_per_atom": -0.813, "structure_is_from": "the Materials Project"}], "energy_above_that_mixture_meV_per_atom": -7}, "notes_on_the_results": {"notes": ["The formation energy is relative to bcc Ba, fcc Sr (ferromagnetic in r²SCAN, unlike the real metal; the moments lower it by about 8 meV per atom), hcp Y (ferromagnetic in r²SCAN, unlike the real metal; the moments lower it by about 40 meV per atom), Cu's fitted energy, fcc Pt and O₂'s fitted energy.", "Occupations of the d shells' natural orbitals, out of 1 for each spin, with U = 3 eV on Cu: Cu, majority 1.00 × 3, 0.99, 0.98 and minority 1.00 × 3, 0.97, 0.41.", "The electrons with a U may settle in several states, and this is the lowest that a search found in this cell.", "The band gap is indirect, from Γ to a point near k = (1, 0.39, 0). The least direct gap lies at a point near k = (1, 0.2, 0). Here k is in the reciprocal axes of the conventional cell."]}, "run_times": {"relaxation_and_ground_state": ["The learned potential PET-MAD, first guess at the structure, which DFT may not use (18 atoms): 16 s on 4 vCPUs (Intel Xeon).", "r²SCAN+U single point, 15 runs: from 11 s (18 atoms, 48 k-points, spin-polarised, light settings) to 88 s (36 atoms, 24 k-points, spin-polarised, light settings) on 4 vCPUs, summing to 9.0 min.", "r²SCAN+U single point, 8 runs (36 atoms, spin-polarised, light settings): from 13 s to 26 s (both of those: 24 k-points) on 16 vCPUs (AMD EPYC), summing to 2.4 min.", "r²SCAN+U search for the lowest filling of the orbitals, 2 runs (18 atoms, 15 k-points, spin-polarised, light settings): 28 to 44 s each on 4 vCPUs (Intel Xeon).", "r²SCAN+U relaxation (18 atoms, 48 k-points, spin-polarised, 6 steps): 42 s on 4 vCPUs (AMD EPYC 9R45).", "r²SCAN+U single point with band energies (18 atoms, 180 k-points, bands at 107 k-points, spin-polarised): 6.3 min on 4 vCPUs (Intel Xeon Platinum 8488C).", "r²SCAN+U single point with band energies, 2 runs (18 atoms, spin-polarised): 13 s (30 k-points, bands at 14 k-points) and 33 s (180 k-points, bands at 27 k-points) on 16 vCPUs (AMD EPYC).", "r²SCAN+U+SOC single point with band energies (18 atoms, 30 k-points, bands at 14 k-points): 1.8 min on 16 vCPUs (Intel Xeon 6975P-C).", "Together these used 2.5 vCPU-hours."]}}